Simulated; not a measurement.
{"formula": "SrCu2Zn", "space_group": "R-3m", "property": "relaxed structure and formation energy", "method": {"name": "r²SCAN", "program": "dft", "known_error": "On alloys and other crystals with few anions or none in our tests, it missed measured formation enthalpies by 0.05 eV per atom and volumes by 1.5% on average. Its competing phases and elements may have used one too. Put on one zero, their energies agreed within 0.13 meV per atom in nine of ten, but about one magnetic run in fifty ended in another state."}, "notes": ["A learned potential took the relaxation's first steps, and DFT finished it. No distortion of lower symmetry was looked for, except any that an order of spins or orbitals brings, so the crystal may be unstable against one.", "The hull is built from a list of measured and predicted phases of these elements, in the same method. Most of those were relaxed by a learned potential and then loosely by DFT, which in a few left the potential's cell as it was.", "In our tests the cohesive energies of 22 transition metals missed by 0.4 eV per atom on average, and a compound carries its elements' errors in proportion.", "The states at the Fermi level are averaged over about 0.1 eV.", "The formation energy is relative to fcc Sr (ferromagnetic in r²SCAN, unlike the real metal; the moments lower that metal by about 8 meV per Sr atom), fcc Cu and hcp Zn.", "Our list of phases has no other structure of this formula, so none was compared."], "values": {"formation_energy_eV_per_atom": -0.161, "energy_above_hull_meV_per_atom": 0, "cohesive_energy_eV_per_atom": 2.92, "band_gap_eV": 0.0, "states_at_fermi_level_per_eV_per_atom": 0.43, "unenhanced_sommerfeld_coefficient_mJ_per_K2_per_mol_of_atoms": 1.02, "density_g_per_cm3": 5.65, "volume_Å3_per_atom": 20.6, "magnetic_order": "none", "dimensions_of_bonding": 3, "is_polar": false, "nearest_neighbours_Å": {"Cu–Zn": 2.48, "Sr–Cu": 2.99}, "neighbours": {"Sr": "8 Cu (2 at 2.99 and 6 at 3.35 Å, the nearest two 180° apart) and 6 Zn at 3.60 Å", "Cu": "3 Zn at 2.48 Å, 3 Cu at 2.55 Å and 4 Sr (1 at 2.99 and 3 at 3.35 Å)", "Zn": "6 Cu at 2.48 Å and 6 Sr at 3.60 Å [distorted icosahedron]"}, "lowest_mixture_of_other_formulas": [{"formula": "SrCu2Zn3", "space_group": "Cmcm", "share_of_atoms": 0.5, "formation_energy_eV_per_atom": -0.209, "structure_is_from": "Alexandria"}, {"formula": "SrCu3", "space_group": "R-3m", "share_of_atoms": 0.333, "formation_energy_eV_per_atom": -0.062, "structure_is_from": "OQMD"}, {"formula": "SrCu", "space_group": "P6_3/mmc", "share_of_atoms": 0.167, "formation_energy_eV_per_atom": -0.076, "structure_is_from": "the Materials Project"}], "energy_above_that_mixture_meV_per_atom": -23}, "structure": {"cell": {"a": 4.247, "c": 15.821}, "sites": [["Sr", "3a", 0, 0, 0], ["Cu", "6c", 0, 0, 0.1887], ["Zn", "3b", 0, 0, 0.5]], "relaxed_in": "r²SCAN", "before_relaxation": {"source": "a calculated one from the Open Quantum Materials Database", "space_group": "R-3m", "cell": {"a": 4.283, "c": 15.608}, "sites": [["Sr", "3a", 0, 0, 0], ["Cu", "6c", 0, 0, 0.1908], ["Zn", "3b", 0, 0, 0.5]]}}, "notes_on_the_results": {"notes": ["The relaxed crystal is itself among the listed phases, one from OQMD.", "No lower state came from starting with parallel spins."]}, "run_times": {"relaxation_and_ground_state": ["The learned potential PET-MAD, first guess at the structure, which DFT may not use (4 atoms): 10 s on 4 vCPUs (AMD EPYC).", "r²SCAN single point, 4 runs (4 atoms): from 6 s (128 k-points, spin-polarised) to 8 s (500 k-points, spin-polarised, light settings) on 4 vCPUs (AMD EPYC), summing to 27 s.", "r²SCAN relaxation (4 atoms, 675 k-points, 5 steps): 10 s on 4 vCPUs (AMD EPYC).", "r²SCAN relaxation (4 atoms, 2,560 k-points, 5 steps): 10 s on 16 vCPUs (AMD EPYC).", "r²SCAN single point with band energies (4 atoms, 675 k-points, bands at 264 k-points): 15 s on 4 vCPUs (AMD EPYC).", "Together these used 6.8 vCPU-minutes."]}}